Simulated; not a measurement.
{"property": "hyperfine couplings of a paramagnetic defect, as ESR and ENDOR would see them", "host": "monoclinic HfO₂", "formula": "HfO2", "defect": "an interstitial N", "symbol": "N_i", "charge": 0, "spin_S": "1/2", "method": "Every coupling is calculated by DFT, and not measured, in the plane-wave PAW program VASP 6.6.1 (a patched build), with the tensors as in Szász, Hornos, Marsman and Gali (Phys. Rev. B 88, 075202). Each is under its method's name: the screened hybrid HSE06; DD-PBE0, an unscreened hybrid with a share of 1/ε∞ = 0.22 of exact exchange (with ε∞ from r²SCAN in our DFT code); the meta-GGA r²SCAN; or the GGA PBEsol. With less exact exchange a trapped carrier tends to spread further. The cell has 144 sites, on r²SCAN's lattice from our DFT code, with the Γ point alone, a cutoff of 400 eV and the PAW files Hf_sv, N and O. The starting structure and the spin came from an earlier search over sites, shapes and spins, in r²SCAN and HSE06 in our DFT code. HSE06 relaxed it at that spin, aiming at forces under 0.05 eV/Å. Each method was then made self-consistent at that one structure and spin, from HSE06's orbitals. The contact term includes VASP's perturbative term for the core's polarisation at N and O, which VASP finds with a GGA's potential in every method. It leaves out the frozen core's polarisation at Hf. No quadrupole coupling is given for Hf, as the field gradient there depends too much on the PAW file or on spin–orbit coupling. The calculation is scalar-relativistic, with no spin–orbit coupling, and so has no g shift and no orbital term. It has no vibrations either. Nuclear spins, moments and abundances are from EasySpin's table, after Stone (IAEA INDC(NDS)-0658 and 0650).", "lab_check": "For nuclei other than transition-metal guests' own, the method passed its check against 73 measured couplings of 45 centres: HSE06's median error in a coupling's size was 7%, with 65 within 30%. DD-PBE0's was 7%, r²SCAN's 10% and PBEsol's 19%. HSE06's median error in 16 measured quadrupole couplings' sizes was 8%, and 58 of 71 centres had the point group of their source's model. Signs weren't checked, and many of the measured values were read from abstracts or from others' tables. Another 8 measured centres have no finished calculation.", "known_error": "In tests in HSE06 on a few centres, the largest coupling of the atom with the most spin changed by up to 7% in a cell twice as large (5 centres, in SiC, AlN, Si₃N₄ and HfO₂), by up to 3% with a higher cutoff and finer grids (9 centres), and by under 1% when relaxed further (10). In the first two of those tests, weaker couplings changed by up to 11% and 6%. All of those were at the Γ point. For five more centres in smaller cells of InGaZnO₄, In₂O₃ and ZnO, three of them at a mean-value point, the higher cutoff and finer grids changed none by over 4%. In narrower gaps the spin reaches further, and the errors are larger: for Se⁺ in Si, in PBEsol, 512 sites on a mesh changed the nearest Si's coupling by about 20%, and a weaker one by over a factor of two. Each PAW file was tested on a few small radicals or free ions, against all-electron X2C in PySCF in the same functional, with the coupling's operator by our own code. Each isotope below has VASP's error in a for the worst test with s-like spin, and for the worst with pure p or d spin, whose a comes from polarisation alone, where there was such a test. Those errors are percentages of the all-electron HSE06 value, and a positive one lies on the side away from zero. With p or d spin, much of r²SCAN's and PBEsol's difference from HSE06 in a is this error in the core's treatment, so b and the atoms' spins compare the functionals more fairly. The field gradients weren't tested in that way. Quadrupole couplings of B, Zn, Ga, Ge and In may be somewhat off. Searching 61 defects again, with three times the random moves, found a lower state at 7 of their 183 stable charges (4%).", "definitions": "Couplings are for H = S·A·I, with the state's whole spin S, and include the sign of the isotope's magnetic moment. The isotropic part a is the contact term. The axial part b is half of the dipolar principal value of largest size, so an axial tensor has a + 2b along its axis and a − b across it. At g = 2, 28.0 MHz splits a line by 1 mT. Vzz is the electric field gradient's principal value of largest size, and η is |Vxx − Vyy|/|Vzz|. In the methods other than HSE06, b and Vzz are from the principal values whose axes lie nearest to HSE06's. An atom's spin is the net spin, in electrons, of all the space that is nearer to it than to any other atom, so a vacancy's is shared among its neighbours. The parts by angular momentum are those within its PAW sphere, which misses much of a diffuse orbital and can take in some of a neighbour's. Places are in Å from the defect's middle. They and the axes are in the Cartesian frame of the primitive cell below. A small v is a vacancy.", "structure_in_HSE06": {"in_words": "One N lies 0.87 Å from a 3-fold site of O, with 1 O at 1.39 Å and 3 Hf at 2.19 to 2.77 Å.", "atoms_as_element_x_y_z_spin": ["N 0.00 0.00 0.00 0.71", "O -0.54 -0.83 0.97 0.19", "Hf -2.02 0.71 0.42 0.00", "Hf 0.96 -1.99 -0.08 -0.01", "O 0.24 -1.42 -2.04 0.05", "O -0.96 2.39 -0.21 0.00", "O 1.97 -0.86 1.64 0.00", "O 1.52 1.80 1.44 0.03", "Hf 0.50 0.26 2.71 0.00", "O 2.53 -0.82 -1.00 0.00", "O 1.97 1.71 -1.18 0.00", "O -1.22 1.32 2.29 0.00", "O -2.63 -0.80 -0.96 0.00", "Hf 1.32 0.23 -2.59 0.00"]}, "spin_on_all_atoms_by_element": {"HSE06": {"Hf": -0.01, "N": 0.71, "O": 0.3}, "DD-PBE0": {"Hf": -0.01, "N": 0.7, "O": 0.3}, "r²SCAN": {"Hf": -0.01, "N": 0.7, "O": 0.31}, "PBEsol": {"Hf": 0.01, "N": 0.64, "O": 0.36}}, "isotopes": {"¹⁴N": {"I": "1", "γ/2π_MHz/T": 3.078, "Q_barn": 0.02044, "natural_abundance_percent": 99.632, "tests_on_radicals": {"with s-like spin": {"all_electron_a_in_HSE06_MHz": 127, "VASP's_error_percent": {"HSE06": 2, "r²SCAN": 13, "PBEsol": 5}}, "with pure p spin": {"all_electron_a_in_HSE06_MHz": 26.2, "VASP's_error_percent": {"HSE06": 6, "r²SCAN": 67, "PBEsol": 22}}, "VASP's_error_in_b_in_HSE06_percent": 3}}, "¹⁷O": {"I": "5/2", "γ/2π_MHz/T": -5.774, "Q_barn": -0.0256, "natural_abundance_percent": 0.038, "tests_on_radicals": {"with s-like spin": {"all_electron_a_in_HSE06_MHz": -275, "VASP's_error_percent": {"HSE06": 3, "r²SCAN": 15, "PBEsol": 6}}, "with pure p spin": {"all_electron_a_in_HSE06_MHz": -58.8, "VASP's_error_percent": {"HSE06": 5, "r²SCAN": 69, "PBEsol": 19}}, "VASP's_error_in_b_in_HSE06_percent": 2}}, "¹⁷⁷Hf": {"I": "7/2", "γ/2π_MHz/T": 1.728, "Q_barn": 3.37, "natural_abundance_percent": 18.6, "tests_on_radicals": {"with pure d spin": "none", "with s-like spin": {"all_electron_a_in_HSE06_MHz": 511, "VASP's_error_percent": {"HSE06": 10, "r²SCAN": 10, "PBEsol": 12}}, "VASP's_error_in_b_in_HSE06_percent": -7}}}, "about_the_shells": "No symmetry was imposed on the runs. The approximate point group has those of the crystal's operations that keep the nearby atoms within 0.07 Å (0.2 Å in a flexible network, if its bonds match), and the main spins and their couplings within 15%, in HSE06 or on a mesh if one was run. Spins and tensors are averaged over it, since the supercell and its k-point often have less symmetry than the defect. Where they split like nuclei by more than that, the group found is too low. A shell is the nuclei of one element that lie about as far from the defect's middle and whose principal values match within about 5% of the largest, by symmetry or by chance. Its values are their mean, and its place, neighbours and axis are those of one of them. Only the defect's own atoms, those with the most spin and the most strongly coupled are given, and none that lies nearly as close to the defect's image in the next cell. The values are for one frozen structure, whose spin can be gathered on fewer atoms than ESR finds. A real centre that hops or tunnels between like distortions shows their average, and one on another of the host's sites may differ.", "approximate_point_group": "C1", "shells": [{"nucleus": "¹⁴N", "count": 1, "role": "the defect's own and the one with the most spin in HSE06", "place_Å": "0.00 0.00 0.00", "neighbours": "1 O at 1.39 Å and 3 Hf at 2.19 to 2.77 Å", "spin_on_each_atom": {"HSE06": 0.711, "DD-PBE0": 0.705, "r²SCAN": 0.696, "PBEsol": 0.635}, "spin_in_its_sphere_in_HSE06": {"s": 0.018, "p": 0.489}, "isotropic_a_MHz": {"HSE06": 25.2, "DD-PBE0": 23.8, "r²SCAN": 47.1, "PBEsol": 16.2}, "core's_part_of_a_in_HSE06_MHz": -38.2, "axial_b_MHz": {"HSE06": 38.2, "DD-PBE0": 37.9, "r²SCAN": 38.3, "PBEsol": 33.5}, "principal_values_in_HSE06_MHz": [102, -14.4, -11.6], "axis_of_b_in_HSE06": "0.46 0.55 0.70", "quadrupole_coupling_eQVzz/h_MHz": {"HSE06": -6.25, "DD-PBE0": -6.22, "r²SCAN": -6.2, "PBEsol": -5.68}, "η_in_HSE06": 0.66}, {"nucleus": "¹⁷O", "count": 1, "place_Å": "-0.54 -0.83 0.97", "from_the_nearest_atom_with_the_most_spin_Å": 1.39, "neighbours": "1 N at 1.39 Å and 3 Hf at 2.17 to 2.30 Å", "spin_on_each_atom": {"HSE06": 0.186, "DD-PBE0": 0.187, "r²SCAN": 0.186, "PBEsol": 0.197}, "spin_in_its_sphere_in_HSE06": {"s": 0.003, "p": 0.152}, "isotropic_a_MHz": {"HSE06": -20.4, "DD-PBE0": -18.9, "r²SCAN": -31.7, "PBEsol": -9.31}, "core's_part_of_a_in_HSE06_MHz": 28.1, "axial_b_MHz": {"HSE06": -35.3, "DD-PBE0": -35.4, "r²SCAN": -34.3, "PBEsol": -35.4}, "principal_values_in_HSE06_MHz": [-91.1, 16.9, 12.9], "axis_of_b_in_HSE06": "0.45 0.56 0.69", "quadrupole_coupling_eQVzz/h_MHz": {"HSE06": -9.72, "DD-PBE0": -9.68, "r²SCAN": -9.79, "PBEsol": -8.94}, "η_in_HSE06": 0.28}, {"nucleus": "¹⁷O", "count": 1, "place_Å": "0.24 -1.42 -2.04", "from_the_nearest_atom_with_the_most_spin_Å": 2.5, "neighbours": "3 Hf at 2.04 to 2.16 Å", "spin_on_each_atom": {"HSE06": 0.051, "DD-PBE0": 0.052, "r²SCAN": 0.056, "PBEsol": 0.066}, "spin_in_its_sphere_in_HSE06": {"s": 0.002, "p": 0.044}, "isotropic_a_MHz": {"HSE06": -15.0, "DD-PBE0": -14.6, "r²SCAN": -17.6, "PBEsol": -11.7}, "core's_part_of_a_in_HSE06_MHz": 7.34, "axial_b_MHz": {"HSE06": -9.02, "DD-PBE0": -9.14, "r²SCAN": -9.93, "PBEsol": -10.8}, "principal_values_in_HSE06_MHz": [-33.1, -6.15, -5.9], "axis_of_b_in_HSE06": "-0.28 0.59 0.76", "quadrupole_coupling_eQVzz/h_MHz": {"HSE06": 0.95, "DD-PBE0": 0.9, "r²SCAN": 0.72, "PBEsol": 0.55}, "η_in_HSE06": 0.85}, {"nucleus": "¹⁷O", "count": 1, "place_Å": "1.52 1.80 1.44", "from_the_nearest_atom_with_the_most_spin_Å": 2.76, "neighbours": "4 Hf at 2.16 to 2.25 Å", "spin_on_each_atom": {"HSE06": 0.028, "DD-PBE0": 0.029, "r²SCAN": 0.03, "PBEsol": 0.035}, "spin_in_its_sphere_in_HSE06": {"s": 0.002, "p": 0.022}, "isotropic_a_MHz": {"HSE06": -14.0, "DD-PBE0": -13.9, "r²SCAN": -15.9, "PBEsol": -13.2}, "core's_part_of_a_in_HSE06_MHz": 3.54, "axial_b_MHz": {"HSE06": -4.65, "DD-PBE0": -4.72, "r²SCAN": -5.13, "PBEsol": -5.31}, "principal_values_in_HSE06_MHz": [-23.3, -9.39, -9.35], "axis_of_b_in_HSE06": "0.58 0.70 0.42", "quadrupole_coupling_eQVzz/h_MHz": {"HSE06": -0.79, "DD-PBE0": -0.78, "r²SCAN": -0.78, "PBEsol": -0.78}, "η_in_HSE06": 0.35}, {"nucleus": "¹⁷⁷Hf", "count": 1, "place_Å": "0.96 -1.99 -0.08", "from_the_nearest_atom_with_the_most_spin_Å": 2.21, "neighbours": "7 O at 2.07 to 2.30 Å and 1 N at 2.21 Å", "spin_on_each_atom": {"HSE06": -0.007, "DD-PBE0": -0.007, "r²SCAN": -0.008, "PBEsol": -0.005}, "spin_in_its_sphere_in_HSE06": {"d": -0.008}, "isotropic_a_MHz": {"HSE06": -12.0, "DD-PBE0": -11.7, "r²SCAN": -12.8, "PBEsol": -10.4}, "axial_b_MHz": {"HSE06": 0.25, "DD-PBE0": 0.25, "r²SCAN": 0.23, "PBEsol": 0.22}, "principal_values_in_HSE06_MHz": [-12.4, -12.0, -11.5], "axis_of_b_in_HSE06": "0.00 -0.64 0.77"}, {"nucleus": "¹⁷⁷Hf", "count": 1, "place_Å": "-2.02 0.71 0.42", "from_the_nearest_atom_with_the_most_spin_Å": 2.19, "neighbours": "7 O at 2.09 to 2.29 Å and 1 N at 2.19 Å", "spin_on_each_atom": {"HSE06": -0.003, "DD-PBE0": -0.003, "r²SCAN": -0.004, "PBEsol": 0.0}, "spin_in_its_sphere_in_HSE06": {"d": -0.005}, "isotropic_a_MHz": {"HSE06": -10.9, "DD-PBE0": -10.7, "r²SCAN": -12.1, "PBEsol": -9.37}, "axial_b_MHz": {"HSE06": 0.73, "DD-PBE0": 0.73, "r²SCAN": 0.73, "PBEsol": 0.82}, "principal_values_in_HSE06_MHz": [-11.9, -11.3, -9.41], "axis_of_b_in_HSE06": "-0.06 0.12 0.99"}, {"nucleus": "¹⁷O", "count": 1, "place_Å": "-0.74 -1.20 3.42", "from_the_nearest_atom_with_the_most_spin_Å": 3.7, "neighbours": "3 Hf at 2.04 to 2.10 Å", "spin_on_each_atom": {"HSE06": 0.006, "DD-PBE0": 0.006, "r²SCAN": 0.007, "PBEsol": 0.009}, "spin_in_its_sphere_in_HSE06": {"p": 0.005}, "isotropic_a_MHz": {"HSE06": -1.95, "DD-PBE0": -1.93, "r²SCAN": -2.35, "PBEsol": -1.85}, "core's_part_of_a_in_HSE06_MHz": 0.77, "axial_b_MHz": {"HSE06": -1.2, "DD-PBE0": -1.23, "r²SCAN": -1.33, "PBEsol": -1.58}, "principal_values_in_HSE06_MHz": [-4.35, -0.78, -0.7], "axis_of_b_in_HSE06": "-0.20 -0.07 0.98", "quadrupole_coupling_eQVzz/h_MHz": {"HSE06": -1.07, "DD-PBE0": -1.03, "r²SCAN": -0.92, "PBEsol": -0.83}, "η_in_HSE06": 0.61}, {"nucleus": "¹⁷O", "count": 1, "place_Å": "-0.78 -3.06 -0.35", "from_the_nearest_atom_with_the_most_spin_Å": 3.18, "neighbours": "3 Hf at 2.04 to 2.11 Å", "spin_on_each_atom": {"HSE06": 0.004, "DD-PBE0": 0.004, "r²SCAN": 0.005, "PBEsol": 0.008}, "spin_in_its_sphere_in_HSE06": {"p": 0.003}, "isotropic_a_MHz": {"HSE06": -2.11, "DD-PBE0": -2.15, "r²SCAN": -2.48, "PBEsol": -2.53}, "core's_part_of_a_in_HSE06_MHz": 0.55, "axial_b_MHz": {"HSE06": -0.94, "DD-PBE0": -0.97, "r²SCAN": -1.09, "PBEsol": -1.47}, "principal_values_in_HSE06_MHz": [-3.98, -1.37, -0.97], "axis_of_b_in_HSE06": "0.04 0.81 0.59", "quadrupole_coupling_eQVzz/h_MHz": {"HSE06": 1.05, "DD-PBE0": 1.01, "r²SCAN": 0.84, "PBEsol": 0.73}, "η_in_HSE06": 0.99}], "agreement_between_methods": {"about": "Each is against HSE06. The overlap is 1 − Σ|s − s′|/Σ(|s| + |s′|) over all atoms, and is 1 where their spins are the same. The counts and the mean are over the shells above that have a principal value of 5 MHz or more in HSE06, and the mean is of the changes' sizes, in the principal value whose axis lies nearest to that of HSE06's largest. DD-PBE0 has nearly HSE06's share of exact exchange in this host, so their agreement is little test.", "DD-PBE0": {"overlap_of_the_atoms'_spins": 0.99, "shells_with_the_same_sign_of_a": "6 of 6", "same_strongest_shell": true, "mean_change_in_the_largest_principal_value_percent": 1}, "r²SCAN": {"overlap_of_the_atoms'_spins": 0.98, "shells_with_the_same_sign_of_a": "6 of 6", "same_strongest_shell": true, "mean_change_in_the_largest_principal_value_percent": 13}, "PBEsol": {"overlap_of_the_atoms'_spins": 0.93, "shells_with_the_same_sign_of_a": "6 of 6", "same_strongest_shell": true, "mean_change_in_the_largest_principal_value_percent": 9}}, "host_crystal": {"space_group": "P2_1/c", "primitive_cell_Å": ["5.1136 0.0000 -0.0068", "0.0000 5.1816 0.0000", "-0.8647 0.0000 5.2237"], "supercell_matrix": [[-1, 2, -1], [1, 2, 1], [2, -1, -1]], "nearest_image_Å": 12.4}, "run_times": ["a rough start in PBEsol or PBEsol+U, an HSE06 relaxation, and the couplings in HSE06 and then in the three other methods, in VASP (145 atoms): 6,966 s on 16 vCPUs (AMD EPYC)."]}